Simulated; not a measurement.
{"formula": "Ca5MgCl12", "space_group": "C2/m", "property": "Bader charges", "method": {"name": "r²SCAN+rVV10, with Bader's analysis of the density", "program": "our DFT code", "known_error": "In our tests on over 100 crystals, our DFT code's and VASP's mean charges of an element differed by 0.01 e in the median, and by about 0.3 e at most, in perchlorates, where our DFT code's match a calculation with all the electrons."}, "notes": ["A Bader charge is not an oxidation state: in a salt it's usually smaller, and in an alloy it also counts how the atoms share the space.", "Our own script averages the atoms' charges, and gives any maximum of the density on a bond between two like atoms of a non-metal or metalloid to those atoms.", "The remaining notes are on the crystal's structure and ground state.", "The gap of a halide in r²SCAN+rVV10 is typically 25 to 35% too narrow, by our tests."], "structure": {"cell": {"a": 6.933, "b": 12.009, "c": 11.702, "beta": 101.39}, "sites": [["Ca", "2a", 0, 0, 0], ["Ca", "4g", 0, 0.3333, 0], ["Ca", "4h", 0, 0.1667, 0.5], ["Mg", "2d", 0, 0.5, 0.5], ["Cl", "4i", 0.2292, 0, 0.6181], ["Cl", "4i", 0.3741, 0, 0.1237], ["Cl", "8j", 0.1945, 0.3449, 0.6181], ["Cl", "8j", 0.1245, 0.1669, 0.8739]], "relaxed_in": "r²SCAN+rVV10", "starting_structure": "a calculated one from the Alexandria database"}, "values": {"mean_charges_e": {"Ca": 1.59, "Mg": 1.75, "Cl": -0.81}, "mean_basin_volumes_Å3": {"Ca": 13.1, "Mg": 5.7, "Cl": 33.5}}, "ground_state": {"method": "r²SCAN+rVV10", "program": "our DFT code", "energy_above_hull_meV_per_atom": 35, "magnetic_order": "none"}, "run_times": {"this_property": ["Our DFT code, r²SCAN+rVV10 single point with Bader charges (18 atoms, 81 k-points): 19 s on 16 vCPUs (Intel Xeon)."]}}